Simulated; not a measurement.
{"formula": "Zr3Au2Zn7", "space_group": "R-3m", "property": "electric field gradients and quadrupole couplings", "method": {"name": "r²SCAN", "program": "dft", "known_error": "These runs use the DFT code's usual PAW data, as the ground state did."}, "notes": ["The gradients are for atoms at rest. Vzz is the tensor's principal value of largest size. A coupling is the size of eQVzz/h, for the isotope's tabulated quadrupole moment Q (Stone, IAEA, INDC(NDS)-0833, 2021). A site's number counts its element's sites in the structure's order.", "Spin–orbit coupling is left out, which can move the gradients at and beside Au. In our tests it moved some heavy elements' by next to nothing, and Bi's in Bi₂Se₃ by over half.", "The gradients are those of the magnetic state, whose order, uneven filling of the orbitals or slight distortion can give a site a gradient or an asymmetry that the structure's symmetry forbids. Where it makes a site's atoms differ, the largest is given. An NQR line leaves out the hyperfine field of that order, which would split it.", "The remaining notes are on the crystal's structure and ground state.", "r²SCAN can give a metal moments that are too large, or that the real one lacks, and can choose the wrong order."], "caution": "Some of these results are doubtful; see the notes after them.", "structure": {"cell": {"a": 5.194, "c": 25.62}, "sites": [["Zr", "3a", 0, 0, 0], ["Zr", "6c", 0, 0, 0.1453], ["Au", "6c", 0, 0, 0.3353], ["Zn", "3b", 0, 0, 0.5], ["Zn", "18h", 0.1633, 0.8367, 0.2469]], "relaxed_in": "r²SCAN", "starting_structure": "a calculated one from the Alexandria database"}, "values": {"sites": {"Zr1": {"Vzz_1e21_V_per_m2": 4.53, "asymmetry": 0.0, "isotope": "91Zr", "quadrupole_coupling_size_MHz": 19.3, "highest_NQR_line_MHz": 5.78}, "Zr2": {"Vzz_1e21_V_per_m2": 0.92, "asymmetry": 0.0, "isotope": "91Zr", "quadrupole_coupling_size_MHz": 3.93, "highest_NQR_line_MHz": 1.18}, "Au": {"Vzz_1e21_V_per_m2": -7.07, "asymmetry": 0.0, "Vzz_axis": "along c", "isotope": "197Au", "quadrupole_coupling_size_MHz": 93.5, "highest_NQR_line_MHz": 46.7}, "Zn1": {"Vzz_1e21_V_per_m2": 3.76, "asymmetry": 0.0, "isotope": "67Zn", "quadrupole_coupling_size_MHz": 11.1, "highest_NQR_line_MHz": 3.32}, "Zn2": {"Vzz_1e21_V_per_m2": -2.05, "asymmetry": 0.92, "isotope": "67Zn", "quadrupole_coupling_size_MHz": 6.05, "highest_NQR_line_MHz": 1.62}}}, "ground_state": {"method": "r²SCAN", "program": "dft", "energy_above_hull_meV_per_atom": 34, "magnetic_order": "ferromagnetic"}, "notes_on_the_results": {"notes": ["By Löwdin's projections in the DFT code, Au's d orbitals hold 9.67 electrons, and dxy + dx²−y² − (dxz + dyz)/2 − dz² is −0.04, with z along the axis of Vzz. These counts move charge from anions to cations, so they compare only between sites with like neighbours, and to about 0.03 electron. A positive imbalance makes Vzz more positive, but uneven p orbitals, which aren't counted, often outweigh it.", "The gradient at Au is less sure than the known error says. Those of linear gold(I) were 11 to 38% too small, and those of square-planar gold(III) up to 1.9 mm/s off, most of all where the measured one is near zero.", "At Zr1, Zr2, Zn1 and Zn2, a coarser mesh of k-points may change the gradient by up to a quarter, or by 0.04 × 10²¹ V/m² where it is small.", "Where the asymmetry is near 1, Vzz's sign and axis say little."]}, "run_times": {"this_property": ["r²SCAN single point with electric field gradients (12 atoms, 864 k-points, spin-polarised): 2.9 min on 4 vCPUs (Intel Xeon).", "r²SCAN single point with electric field gradients on a coarser k-mesh as a check (12 atoms, 500 k-points, spin-polarised): 2.1 min on 4 vCPUs (Intel Xeon).", "r²SCAN single point (12 atoms, 1,024 k-points, spin-polarised): 32 s on 16 vCPUs (AMD EPYC).", "Together these used 28 vCPU-minutes."]}}